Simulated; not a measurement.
{"formula": "CuScO2", "space_group": "P6_3/mmc", "property": "quasiparticle band gap", "method": {"name": "G₀W₀ from r²SCAN with the DFT code's correction for the incomplete basis, without phonons or spin–orbit coupling, but for the values that name the coupling", "program": "The DFT code, with the basis correction from", "known_error": "In our tests on 40 compounds of Cu, G₀W₀ from r²SCAN with the basis correction and the self-energy's diagonal alone missed 26 measured band gaps by 0.3 eV on average (by 14% in the median) and by 0.8 at worst, and was too wide in 6 and too narrow in 20. It lay from 0.19 eV below to 0.78 eV above the 14 measured optical gaps, which excitons can lower, and differed from them by 7% in the median. Spin–orbit coupling was included in those tests."}, "notes": ["For the gap with spin–orbit coupling, each band edge is moved as the coupling moves it in r²SCAN.", "Excitons absorb light below this gap: by some tens of meV in a covalent semiconductor, by up to several tenths of an eV in an oxide, and by 1 to 4 eV where molecular ions or separate groups, such as NO₂⁻ or VO₄³⁻, hold them.", "The remaining notes are on the crystal's structure and ground state.", "r²SCAN binds monovalent Cu in oxides too weakly against divalent Cu and the metal, by about 0.1 eV for each Cu atom in our test against measurement. So it makes Cu₂O unstable against CuO and Cu, though the real one is stable."], "values": {"band_gap_eV": 3.85, "gap_type": "indirect", "valence_top_at": "H", "conduction_bottom_at": "M", "least_direct_gap_eV": 3.95, "least_direct_gap_at": "M", "numerical_error_eV": 0.25, "quasiparticle_weight_at_valence_top": 0.68, "quasiparticle_weight_at_conduction_bottom": 0.78, "gap_between_the_same_states_in_r²SCAN_eV": 2.57, "gap_between_the_same_states_with_bare_exchange_eV": 13.3, "band_gap_with_spin_orbit_eV": 3.84, "least_direct_gap_with_spin_orbit_eV": 3.93}, "measured": ["Measured on CuScO2 (phase not stated): band gap 3.5 eV.", "Measured on ScCuO2 (3-layer polytype, R-3m): optical gap 3.88 eV (powder, UV-vis absorption spectra).", "Measured on CuScO2 (phase not stated): optical gap 3.3 eV."], "structure": {"cell": {"a": 3.216, "c": 11.351}, "sites": [["Cu", "2c", "1/3", "2/3", 0.25], ["Sc", "2a", 0, 0, 0], ["O", "4f", "1/3", "2/3", 0.0895]], "relaxed_in": "r²SCAN", "starting_structure": "a measured one from the Crystallography Open Database"}, "ground_state": {"method": "r²SCAN", "program": "dft", "energy_above_hull_meV_per_atom": 12, "band_gap_eV": 2.57, "magnetic_order": "none"}, "notes_on_the_results": {"notes": ["In r²SCAN the valence-band top lies elsewhere, at M. G₀W₀ puts the band there 0.09 eV below its own top.", "On 192 k-points, with the screening and the empty bands cut off at 100 eV, G₀W₀'s gap is an unconverged 3.44 eV between the final edge states. Extrapolating the mesh, from 72 and 192 points, changes that by −0.01 eV. The DFT code's own correction for the incomplete basis, taken from two further runs on that finer mesh, one without it and one with it and with the program's own choice of bands and screening cutoff, changes it by +0.43 eV. An edge lies between the mesh's points, where the correction is interpolated. The numerical error is about ±0.25 eV, mostly from the basis. The basis's share of that error isn't measured for this crystal, but is taken as 40% of the correction, and at least 0.25 eV.", "The compact d levels of Cu converge very slowly with the basis in GW, so where they form a band edge, the gap rests on the DFT code's correction for that basis, and may be off by a few tenths of an eV.", "Spin–orbit coupling changes r²SCAN's gap by under 0.02 eV.", "As is usual, this G₀W₀ takes only the self-energy's diagonal, and linearises the quasiparticle equation. The weights Z are from the runs without the basis correction.", "The DFT code gives the quasiparticle levels and their correction for the basis, and our own scripts extrapolate them in k-points and interpolate them onto a denser mesh of k-points."]}, "run_times": {"this_property": ["G₀W₀@r²SCAN quasiparticle energies with their ground state (8 atoms, 72 k-points, 273 bands, 100 eV screening cutoff): 33 s on 4 vCPUs (AMD EPYC).", "G₀W₀@r²SCAN quasiparticle energies with their ground state (8 atoms, 192 k-points, 273 bands, 100 eV screening cutoff): 24 s on 16 vCPUs (AMD EPYC).", "r²SCAN single point with band energies (8 atoms, 98 k-points, bands at 27 k-points): 7 s on 4 vCPUs (AMD EPYC).", "G₀W₀@r²SCAN quasiparticle energies without the basis correction, with their ground state (8 atoms, 192 k-points, 273 bands, 100 eV screening cutoff): 74 s on 4 vCPUs (Intel Xeon).", "G₀W₀@r²SCAN quasiparticle energies with the basis correction, with their ground state (8 atoms, 192 k-points, 211 bands, 100 eV screening cutoff): 1.7 min on 4 vCPUs (Intel Xeon).", "r²SCAN+SOC single point with band energies (8 atoms, 98 k-points, with a search for the band edges over many further k-points): 7 s on 16 vCPUs (AMD EPYC).", "Together these used 23 vCPU-minutes."]}}